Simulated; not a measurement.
{"material": "amorphous Si₈₇B₁₃ oxynitride with 31% N", "nominal_atomic_percent": {"B": 4.86, "N": 19.41, "O": 43.21, "Si": 32.52}, "how_its_cells_were_made": "The learned potential PET-MAD-S 1.6 cooled 6 melts of about 99 atoms (starting temperature 4100 to 4400 K) at 110 to 120 K/ps, with its pressure corrected to DFT's, to 45% of their starting temperature, and then to 300 K in a few ps. VASP, in r²SCAN+rVV10 without spin, then relaxed each glass's atoms and volume at 0 K. Springs kept the hot anions from pairing. So fast a quench leaves more disorder than a real glass has, and the composition may really crystallise or unmix.", "cell": "Number 3 of 6. One cell's values scatter about the glass's.", "atoms_in_the_cell": {"B": 4, "N": 20, "O": 44, "Si": 34}, "structure": {"method": "A learned potential's quench, last relaxed in r²SCAN+rVV10 by our DFT code.", "cubic_cell_side_angstrom": 10.72, "positions_angstrom": {"B": [[3.57, 5.25, 2.21], [8.11, 6.48, 4.3], [10.21, 7.12, 2.59], [9.76, 4.85, 10.63]], "N": [[2.49, 4.44, 1.83], [8.39, 7.64, 8.14], [9.21, 7.12, 3.67], [4.36, 1.41, 5.23], [3.75, 3.31, 10.38], [5.01, 8.66, 1.08], [5.6, 10.15, 3.72], [0.17, 3.86, 3.49], [3.61, 5.73, 3.6], [6.82, 5.58, 3.65], [8.17, 3.51, 4.89], [6.3, 3.17, 6.57], [9.75, 7.82, 1.4], [5.55, 0.81, 7.72], [6.46, 3.93, 0.71], [4.99, 4.84, 8.85], [4.5, 5.74, 1.11], [5.6, 5.44, 5.85], [2.02, 4.91, 8.5], [10.1, 8.47, 6.04]], "O": [[8.48, 1.79, 0.61], [4.96, 9.18, 8.89], [0.31, 9.36, 3.77], [0.74, 6.6, 2.87], [1.2, 9.27, 0.64], [4.51, 9.54, 6.17], [5.22, 7.72, 3.81], [10.57, 3.47, 7.87], [2.87, 7.7, 2.14], [8.03, 6.6, 5.66], [3.82, 2.15, 2.33], [0.45, 2.24, 5.65], [1.05, 4.78, 5.89], [9.49, 1.78, 3.13], [9.76, 10.47, 1.49], [1.54, 9.19, 8.72], [3.04, 7.66, 10.28], [1.35, 2.45, 1.2], [7.24, 8.53, 2.38], [2.18, 7.78, 4.75], [9.62, 6.04, 9.96], [2.64, 3.21, 4.44], [1.48, 10.0, 6.12], [5.38, 3.47, 3.92], [10.65, 4.72, 0.91], [8.42, 9.75, 4.32], [7.57, 8.45, 10.52], [5.92, 0.27, 10.45], [3.09, 0.22, 7.85], [8.91, 3.91, 10.16], [0.49, 0.85, 7.94], [3.72, 2.96, 7.47], [8.47, 4.07, 2.33], [3.33, 10.27, 10.49], [7.07, 2.29, 9.28], [7.15, 1.04, 5.21], [9.84, 9.34, 9.83], [7.75, 10.36, 8.68], [7.56, 6.24, 1.12], [2.93, 10.14, 4.03], [10.0, 5.91, 7.43], [7.39, 0.6, 2.5], [7.51, 5.12, 8.11], [8.91, 1.74, 6.99]], "Si": [[3.38, 4.02, 8.73], [9.67, 8.73, 4.49], [7.69, 2.98, 10.62], [2.27, 6.9, 3.41], [9.25, 3.33, 3.54], [10.5, 2.05, 7.13], [8.75, 6.04, 8.61], [4.33, 10.46, 4.81], [5.14, 6.2, 4.33], [10.34, 9.23, 0.65], [1.13, 3.52, 4.88], [1.58, 10.41, 7.65], [6.62, 0.76, 9.04], [8.83, 0.95, 1.91], [6.51, 4.2, 4.9], [1.67, 9.33, 4.69], [0.74, 4.8, 7.49], [4.88, 9.76, 10.47], [9.18, 7.33, 6.64], [5.02, 4.5, 10.6], [7.15, 4.95, 1.97], [0.89, 3.91, 1.92], [2.25, 9.09, 10.17], [7.76, 2.28, 6.02], [3.88, 7.36, 0.92], [8.39, 8.97, 9.21], [5.68, 8.8, 2.68], [6.02, 4.81, 7.47], [2.94, 2.91, 1.13], [4.02, 2.53, 3.93], [4.89, 2.07, 6.77], [8.04, 7.77, 1.2], [4.51, 10.18, 7.67], [7.18, 0.0, 3.98]]}}, "density": {"method": "The volume that VASP's r²SCAN+rVV10 gave after the learned potential's quench.", "known_error": "It was 4% from the measured density (root mean square) in 45 oxide glasses and dense films.", "g_per_cm3": 2.67}, "thermal_conductivity": {"method": "Calculated by the harmonic theory of Allen and Feldman, in r²SCAN+rVV10 without spin, by our plane-wave PAW DFT code. That relaxed the cell's atoms again at its volume, to 0.003 eV/Å, and found its force constants by perturbation theory, at 500 eV and Γ. They were interpolated to 4×4×4 wavevectors, with the long-ranged forces of the Born charges. A mode's diffusivity sums its couplings to the others by the heat flux, and we gave that sum's delta function a Gaussian's standard deviation of 1.7 meV, which is four spacings of the lower half of the modes. The modes have Bose–Einstein statistics, and the structure is frozen at every temperature. Anharmonicity, the long free paths of sound waves, any electrons' heat and a film's interfaces are left out.", "known_error": "It usually reads low, and it failed its check on films. For about 55 bulk oxide glasses at room temperature, it gave a median 0.8 of the measured value, and 0.65 to 1.1 for eight in ten. About a quarter of those were measured as diffusivities, which we multiplied by our own heat capacities. For 19 oxide and nitride films the median was 0.8 too, but that range was 0.5 to 1.6, and it predicted the changes between one laboratory's films no better than assuming none. In–Zn and In–Ga–Zn oxides read 0.45 to 0.75, and no oxide of Hf or Zr could be checked. Other temperatures are nearly unchecked, and the cold values can be much lower still, as Si₃N₄'s was at 100 K.", "at_300_k_w_per_m_k": 1.02, "along_x_y_and_z_at_300_k_w_per_m_k": [1.13, 0.864, 1.08], "by_temperature_w_per_m_k": {"100 K": 0.431, "150 K": 0.646, "200 K": 0.808, "250 K": 0.93, "300 K": 1.02, "400 K": 1.15, "500 K": 1.24, "600 K": 1.29}}, "dielectric_response": {"method": "Perturbation theory in r²SCAN+rVV10 by our DFT code, on a shifted 2×2×2 mesh, with the ions' part from the harmonic modes at Γ. One soft mode can dominate that part in a cell.", "known_error": "These weren't themselves checked against measurements. In 356 oxide cells both constants were a median 2% above those of a method in VASP, whose static constant erred by about 25% against measured oxides. That one was 1.6 to 1.8 times too high for five of nine films with much La or Zr, and only 0.4 to 0.6 of the four highest measured constants, those of Nb₂O₅, SrTa₂O₆, LaLuO₃ and a bismuth borate.", "electronic_dielectric_constant": 2.85, "static_dielectric_constant": 5.6, "mean_born_charges_e": {"B": 2.19, "N": -2.1, "O": -1.77, "Si": 3.27}}, "run_times": ["r²SCAN+rVV10 relaxation, perturbation theory with a field and Allen–Feldman sums in our DFT code (102 atoms): 468 s on 16 vCPUs (AMD EPYC)."]}